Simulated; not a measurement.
{"formula": "YInF6", "space_group": "Fm-3m", "property": "point defect", "of": {"defect": "Sn on In's site"}, "method": {"name": "HSE06 supercell at one k-point, with the atoms held where r²SCAN left them after a search in PBEsol, and corrected for its size", "program": "VASP 6.6.1, with our DFT code for the band gap and the permittivities, and pydefect 0.10.1 for the correction"}, "notes": ["Charges from +1 to −1 were calculated, in a supercell of 48 atoms whose images lie 10.4 Å apart. There, at one mean-value k-point, away from Γ, VASP relaxed ten defect structures with PBEsol, and then, with r²SCAN, the best at each charge that the defect held. A relaxation stops, often at its first step in the second functional, once it is predicted to gain under 4 meV more in the first or 8 meV in the second, and that gain is counted. One that runs out of steps may have up to 50 meV left. The size correction (after Kumagai and Oba) uses a static permittivity of 5.5.", "Only the nearest neighbours are listed, so longer bonds may be left out.", "The remaining notes are on the crystal's structure and ground state.", "The gap of a halide in r²SCAN is typically 25 to 35% too narrow, by our tests."], "caution": "Some of these results are doubtful; see the notes after them.", "structure": {"cell": {"a": 8.488}, "sites": [["Y", "4a", 0, 0, 0], ["In", "4b", 0.5, 0.5, 0.5], ["F", "24e", 0.2558, 0, 0]], "relaxed_in": "r²SCAN", "starting_structure": "a calculated one from the Alexandria database"}, "values": {"host_band_gap_eV": 8.29, "stable_charges": [1, -1], "transition_levels": [{"charges": "+1/-1", "above_valence_band_eV": 6.19, "below_conduction_band_eV": 2.11}]}, "ground_state": {"method": "r²SCAN", "program": "our DFT code", "energy_above_hull_meV_per_atom": 53, "magnetic_order": "none"}, "notes_on_the_results": {"notes": ["VASP then ran HSE06 on three of the defect's structures and on the perfect cell, with the atoms held. Those are the states that were stable in r²SCAN or might become so, and the hybrid hasn't tested any other charge. The valence-band top is the perfect cell's highest level, moved by r²SCAN's step from its k-point to the true top, and the gap of 8.3 eV is HSE06's by our DFT code.", "As the Fermi level rises through the gap, the defect's charge goes from +1 to −1. (+1/−1) lies 6.19 eV above the valence-band top and 2.11 eV below the conduction-band bottom. It takes more than one electron at once (negative U), and there the charge 0 lies 0.14 eV higher.", "Counting from the valence-band top, the study from r²SCAN's energies, in the same gap, has (+1/−1) at 6.23 eV.", "At a charge of +1, it has 6 F at 1.98 Å, where In had 6 F at 2.07 Å. At a charge of −1, it has 6 F at 2.24 to 2.45 Å, where In had 6 F at 2.07 Å, and 2 F atoms have moved 0.8 to 1.0 Å off their sites.", "At a charge of −1 at least one starting structure didn't settle, or rearranged the whole cell, and is left out.", "HSE06 often makes so wide a gap too narrow, by a few tenths of an eV or, in the widest, by over 2 eV, so levels may lie further from one edge or both than is given, and one just inside the true gap may be missed."], "on_the_method": {"known_error": "Twenty donors' levels were 0.13 eV from measured ones on average, but the eight deeper than 0.1 eV were 0.3 off and the worst 1.2."}}, "run_times": {"this_property": ["Our DFT code, r²SCAN single point (8 atoms, 4×4×4 k-mesh): 7 s on 4 vCPUs (Intel Xeon).", "Our DFT code, HSE06 single point (8 atoms, 3×3×3 k-mesh): 4 s on 16 vCPUs (AMD EPYC).", "Our DFT code, r²SCAN single point with band energies (8 atoms, 5×5×5 k-mesh, bands at 4 k-points): 8 s on 4 vCPUs (Intel Xeon).", "Our DFT code, r²SCAN DFPT Γ-point phonons, permittivity and Born charges with their ground state (8 atoms, 4×4×4 k-mesh, further k-points of its own for the field's response): 26 s on 4 vCPUs (AMD EPYC).", "pydefect, finite-size charge corrections, 11 runs: 2 to 5 s each on 4 vCPUs (Intel Xeon), summing to 39 s.", "Its runs, timed or not, include those on the perfect crystal, and the semilocal search for the defect's structures."]}}